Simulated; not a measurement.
{"formula": "HgGeSb2", "space_group": "I-42d", "property": "optical response and colour of a metal", "method": {"name": "r²SCAN+rVV10", "program": "dft", "known_error": "In our tests on 21 metals, its reflectance near 633 nm missed the measured one by 4 percentage points in the median, but by 19 to 28 in copper, TiN and AuAl₂, and in an earlier test by 38 in VN."}, "notes": ["The spectrum is that of independent particles, without local fields or spin–orbit coupling. The free electrons' damping isn't calculated, but taken as 0.1 eV. The transitions between bands are smeared by 0.1 eV, and their lifetimes, which would smooth peaks and dips, are left out.", "A reflectance is a flat surface's at normal incidence, and the colour is that of its mirror reflection in daylight. They and ε are means over polarisations. The film is free-standing and has that mean ε, and the sunlight is AM1.5G. The sphere is far smaller than the wavelength, and a value for a range is a mean over photon energy. The dip is the lowest clear local minimum from 390 to 750 nm, and its place is only rough."], "caution": "Some of these results are doubtful; see the notes after them.", "values": {"unscreened_plasma_energy_of_free_electrons_eV": null, "polarisation_of_plasmon_and_onset": "none, as they are those of the mean ε", "lowest_plasmon_eV": null, "interband_onset_eV": null, "reflectance_percent": {"450 nm": 49, "550 nm": 44, "633 nm": 40, "650 nm": 39}, "permittivity_at_633_nm": {"ε1": 11, "ε2": 12}, "dip_in_reflectance": {"wavelength_nm": 660, "reflectance_percent": 39}, "interband_ε2": {"0.5 eV": 7.3, "0.75 eV": 13, "1 eV": 26, "1.25 eV": 24, "1.5 eV": 19, "2 eV": 12, "3 eV": 14, "5 eV": 8.3}, "colour_CIELAB": {"L*": 72, "a*": -1, "b*": -4, "C*": 4}, "sunlight_absorbed_by_an_opaque_piece_percent": 53, "daylight_through_a_10_nm_film_percent": 28, "width_of_hyperbolic_range_eV": 0.0, "absorption_of_a_small_sphere_in_water_um2_per_um3": {"400 to 700 nm": 11, "700 to 1350 nm": 4.9}, "mean_interband_ε2_from_800_to_2500_nm": 19}, "structure": {"cell": {"a": 6.351, "c": 12.296}, "sites": [["Hg", "4a", 0, 0, 0], ["Ge", "4b", 0, 0, 0.5], ["Sb", "8d", 0.2674, 0.25, 0.125]], "relaxed_in": "r²SCAN+rVV10", "starting_structure": "a calculated one from the Alexandria database"}, "ground_state": {"method": "r²SCAN+rVV10", "program": "dft", "energy_above_hull_meV_per_atom": 97, "magnetic_order": "none"}, "notes_on_the_results": {"notes": ["In this method it is a semimetal, whose few free carriers depend on how the Fermi level is smeared. Their plasma energy comes out about 0.4 eV, which is too rough to count as a value, and the plasmon gets none either.", "Up to 8 eV, the mean ε₂ of the transitions between bands has local peaks of 27 at 1.1 eV, 19 at 2.7 eV and 19 at 3.4 eV. It is already over 1 at 0.3 eV, the lowest energy that is looked at, so no onset is given.", "At 633 nm, depending on the polarisation, it reflects 41% across c and 37% along c, a contrast of 5 points by the unrounded values.", "Between 0.5 and 5 eV, a small sphere of it in water absorbs with its most prominent peak at 2.96 eV, where its cross-section for each volume is 18 μm² per μm³ and ε is 3.4 + 14i for the polarisation that absorbs most. By 5 eV that cross-section has risen further, to 62. The sphere's plasmon needs ε₁ near −3.5 and a small ε₂.", "From 3.38 eV to 3.59 eV, ε₁ is negative for one polarisation and positive for another. But to count as hyperbolic it has to be larger in size than ε₂ in both, and no such range is 0.05 eV wide. Within that stretch it comes nearest at 3.44 eV, where ε is 2.3 + 18i across c and −2.7 + 19i along c.", "The remaining notes are on the crystal's structure and ground state.", "The ground state's bands, in r²SCAN+rVV10, touch or overlap only slightly, and that functional can close a real gap."]}, "run_times": {"this_property": ["r²SCAN+rVV10 single point with independent-particle optics (8 atoms, 147 k-points, 67 empty bands): 26 min on 4 vCPUs (AMD EPYC)."]}}